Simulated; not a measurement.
{"material": "amorphous SiO₂/largely crystalline HfO₂ with an oxide layer of 50% Be and 50% Cs", "family": "dipole layers between amorphous silica and largely crystalline hafnia", "design": {"dopant": "Cs", "codopant": "Be", "share": 50}, "added_cations_1e14_per_cm2": {"Be": 3.63, "Cs": 3.63}, "method": "Learned potentials made this structure. NEP89 quenched the two films, and PET-MAD relaxed them, and then, with every mass set to 25 u, melted the middle of the stack at 5000 K, held it at 3200 K for 4.5 ps, cooled it to 1400 K in 9 ps and then to 100 K, and relaxed it. r²SCAN at 500 eV (PAW, Γ point, dipole correction) then relaxed it for up to 12 steps, towards 0.12 eV/Å. Atoms tagged 0 stayed where the potentials put them, and those tagged 2 moved as one body. The undoped stacks' and crystalline oxides' values were calculated beforehand in the DFT code, with the same PAW files. A threshold shift is the vacuum step of a blank, which is the same stack with a layer of HfO₂, less this stack's.", "check_against_measurements": "This method missed its check: for six elements, differences between mean shifts were 0.32 V off, where 0.25 was allowed and predicting no change gives 0.44. That supports a large change's direction, and not its size. The other quantities are unchecked. No measured shift was compared for Be. No measured shift was compared for Cs.", "limits": "There is no silicon channel, gate metal or fixed charge, and the layer was put at the interface by hand. The potentials have no explicit long-range electrostatics. PET-MAD's energies favour large dipoles more than r²SCAN's do, so it probably exaggerates differences between layers. The slab's free faces can set its gap. The melt's height is fixed by an assumed volume for each oxide, which the added thickness mostly repeats.", "note": "This is one small glass. Its step scatters from glass to glass by 0.6 to 1.2 V, depending on the layer, so only the mean of many is a prediction. A state's shares are as the DFT code divides it among the atoms, and another division would give other shares.", "zero_of_the_shifts": "The blank only adds HfO₂ to HfO₂, which should shift nothing, yet its vacuum step lies 0.26 ± 0.05 V from that of the stack with no layer, for an unknown cause. So the zero of these shifts is unsure by about that much, and those from the blank were mostly more negative than the measured ones.", "threshold_shift_of_all_cells_V": {"mean": -1.373, "standard_error": 0.101, "cells": 124, "mean_from_the_stack_with_no_layer": -1.105}, "r2SCAN": {"vacuum_step_hafnia_less_silica_eV": 0.547, "slab_gap_eV": 2.981, "highest_filled_state_shares": {"O": 0.93, "Si": 0.0, "Hf": 0.05, "Be": 0.02, "Cs": 0.0}, "lowest_empty_state_shares": {"O": 0.56, "Si": 0.38, "Hf": 0.0, "Be": 0.0, "Cs": 0.05}, "threshold_shift_V": -2.388, "largest_force_left_eV_per_angstrom": 0.109, "dopants": {"Be": {"effective_coordination_number": 3.11, "oxygen_bond_angstrom": 1.562, "share_of_its_oxygens_on_Si": 0.31, "share_of_its_oxygens_on_Hf": 0.77}, "Cs": {"effective_coordination_number": 7.13, "oxygen_bond_angstrom": 3.103, "share_of_its_oxygens_on_Si": 0.69, "share_of_its_oxygens_on_Hf": 0.62}}, "Si_O_Si_bridges": 41, "oxygens_on_one_Si": 13, "O_O_bonds": 0}, "structure_from_the_learned_potentials": {"cell_angstrom": [10.5, 10.5, 29.0], "elements": "O Si O Si O O Si Si O Si O Si O O O O Si O O O O Si Si O O O Si O O O O O Si O O O O Si O O O O Si O O Si Si Si O O O Si O O Si O O O O O O Si Si O O O O O Si Si Si Si O Hf O O Hf O O O Hf Hf O O O Hf O Hf O Hf O O Hf O O O O Hf O O O O O Hf Hf O O Hf Hf O O Hf Hf O Hf O O Hf O O O O O O O O Hf O Hf O Hf O O O O O O Hf O O O Hf Hf Hf Be Be Cs Be O Cs Cs Be O O O O Cs O", "tags": "00111000011111000101011110011001010101110110101111110011011000000000001111222222211212111121222212111111212122222222212111122221112212121111211111111111111111", "positions_angstrom": [[10.264, 2.8, 5.488], [2.263, 7.018, 7.033], [3.541, 4.971, 15.513], [8.389, 0.312, 13.957], [4.684, 8.928, 13.102], [3.798, 2.827, 8.278], [10.419, 5.594, 7.528], [8.931, 3.667, 5.997], [3.517, 6.931, 6.03], [3.518, 5.009, 17.121], [7.813, 0.437, 10.005], [4.189, 2.665, 9.813], [6.812, 0.039, 14.209], [5.607, 1.898, 9.927], [2.628, 7.058, 8.613], [5.298, 7.05, 7.854], [6.586, 6.3, 8.446], [2.068, 3.728, 12.044], [7.691, 7.498, 8.511], [8.802, 6.556, 10.684], [1.378, 5.684, 6.85], [9.812, 1.142, 16.521], [5.226, 8.612, 11.637], [9.248, 2.51, 10.065], [0.042, 0.416, 10.797], [4.754, 1.205, 6.336], [3.985, 2.627, 6.673], [5.564, 10.036, 10.941], [8.935, 1.343, 15.124], [5.816, 10.239, 8.307], [1.142, 0.468, 6.119], [6.568, 7.694, 11.681], [9.658, 3.0, 8.559], [4.122, 7.914, 10.664], [2.437, 2.69, 6.125], [1.795, 1.251, 13.069], [10.167, 6.987, 8.305], [7.295, 6.286, 11.286], [4.191, 4.064, 10.634], [2.61, 8.404, 18.901], [7.506, 3.908, 5.211], [1.568, 8.573, 10.642], [6.215, 0.374, 9.748], [3.308, 9.922, 7.429], [7.451, 5.333, 12.548], [5.055, 7.336, 6.266], [0.473, 9.575, 9.963], [9.052, 7.454, 9.368], [6.464, 5.72, 9.97], [8.617, 1.096, 12.461], [9.53, 8.883, 9.871], [3.218, 4.893, 11.682], [1.452, 8.335, 6.525], [1.031, 9.946, 8.525], [2.671, 7.435, 10.184], [3.045, 1.739, 10.599], [5.306, 8.948, 6.043], [2.346, 6.055, 10.98], [4.005, 5.376, 12.959], [5.923, 6.235, 5.401], [10.247, 4.506, 8.711], [1.723, 9.815, 7.103], [6.281, 4.722, 5.972], [6.855, 5.044, 7.462], [4.933, 3.802, 6.044], [8.547, 2.899, 7.38], [9.44, 5.187, 6.307], [0.447, 2.175, 7.974], [0.943, 2.064, 6.404], [4.836, 10.209, 7.001], [2.189, 2.134, 11.901], [9.026, 1.087, 10.875], [2.38, 6.071, 17.671], [0.742, 9.339, 18.377], [0.629, 6.382, 23.726], [0.624, 8.824, 23.787], [9.379, 2.436, 23.364], [2.375, 6.431, 21.767], [4.124, 6.381, 23.724], [2.376, 1.184, 21.783], [2.375, 7.677, 23.356], [5.912, 6.232, 19.492], [0.239, 2.455, 16.661], [9.375, 9.156, 21.974], [5.226, 6.958, 14.932], [5.878, 2.436, 23.365], [4.037, 10.409, 20.174], [5.562, 9.01, 14.943], [5.886, 0.088, 17.855], [2.234, 6.601, 19.697], [5.872, 6.435, 21.766], [0.16, 10.26, 16.488], [0.628, 5.018, 22.249], [2.376, 3.902, 21.968], [7.627, 8.824, 23.789], [0.626, 3.58, 23.784], [7.067, 8.424, 16.255], [9.376, 7.68, 23.357], [7.868, 10.356, 20.137], [9.136, 8.793, 17.833], [8.808, 1.023, 17.829], [7.65, 6.235, 18.005], [4.486, 2.582, 19.905], [9.32, 5.651, 19.199], [4.126, 10.27, 22.265], [0.429, 10.234, 20.031], [9.379, 6.432, 21.77], [0.84, 3.62, 18.155], [7.627, 10.272, 22.267], [5.878, 3.906, 21.97], [7.627, 1.138, 23.742], [2.377, 2.434, 23.365], [0.626, 10.27, 22.266], [9.38, 3.902, 21.966], [7.63, 5.018, 22.246], [0.63, 1.137, 23.742], [4.124, 8.822, 23.785], [9.038, 1.75, 19.772], [4.127, 1.136, 23.741], [4.14, 9.363, 16.174], [4.056, 5.659, 20.056], [10.378, 5.299, 17.413], [0.917, 2.29, 19.602], [5.877, 9.16, 21.978], [7.63, 3.581, 23.78], [5.877, 1.188, 21.783], [5.875, 7.678, 23.356], [5.827, 8.161, 19.01], [9.247, 8.317, 15.822], [0.512, 7.554, 16.17], [4.126, 5.018, 22.248], [2.375, 9.157, 21.974], [7.543, 5.309, 20.214], [9.377, 1.183, 21.784], [0.381, 7.3, 18.879], [7.624, 6.384, 23.72], [2.535, 0.38, 18.101], [2.853, 1.55, 19.761], [0.805, 5.121, 20.037], [9.359, 3.661, 18.978], [4.126, 3.579, 23.781], [6.69, 6.279, 16.239], [4.132, 9.652, 18.23], [7.355, 9.483, 18.482], [5.856, 2.226, 20.514], [4.272, 5.792, 14.44], [6.289, 2.703, 17.218], [0.788, 6.574, 17.324], [5.068, 5.518, 17.586], [0.322, 4.51, 14.498], [5.862, 2.751, 13.197], [7.672, 5.542, 14.045], [8.394, 6.639, 14.937], [9.23, 9.445, 14.133], [7.283, 2.453, 20.017], [6.901, 4.7, 15.086], [1.861, 9.088, 14.021], [2.892, 3.633, 17.754]]}, "structure_after_r2SCAN": {"cell_angstrom": [10.5, 10.5, 29.0], "elements": "O Si O Si O O Si Si O Si O Si O O O O Si O O O O Si Si O O O Si O O O O O Si O O O O Si O O O O Si O O Si Si Si O O O Si O O Si O O O O O O Si Si O O O O O Si Si Si Si O Hf O O Hf O O O Hf Hf O O O Hf O Hf O Hf O O Hf O O O O Hf O O O O O Hf Hf O O Hf Hf O O Hf Hf O Hf O O Hf O O O O O O O O Hf O Hf O Hf O O O O O O Hf O O O Hf Hf Hf Be Be Cs Be O Cs Cs Be O O O O Cs O", "tags": "00111000011111000101011110011001010101110110101111110011011000000000001111222222211212111121222212111111212122222222212111122221112212121111211111111111111111", "positions_angstrom": [[10.264, 2.8, 5.488], [2.263, 7.018, 7.033], [3.495, 4.786, 15.258], [8.272, 0.225, 13.782], [4.656, 8.855, 13.015], [3.798, 2.827, 8.278], [10.419, 5.594, 7.528], [8.931, 3.667, 5.997], [3.517, 6.931, 6.03], [3.44, 4.678, 16.864], [7.867, 0.464, 9.805], [4.21, 2.664, 9.809], [6.701, 0.004, 14.098], [5.621, 1.883, 9.916], [2.628, 7.058, 8.613], [5.298, 7.05, 7.854], [6.586, 6.3, 8.446], [2.164, 3.785, 12.04], [7.691, 7.498, 8.511], [8.804, 6.494, 10.656], [1.378, 5.684, 6.85], [9.781, 1.005, 16.263], [5.282, 8.582, 11.585], [9.254, 2.538, 10.06], [0.017, 0.418, 10.739], [4.754, 1.205, 6.336], [3.985, 2.627, 6.673], [5.724, 10.007, 10.945], [8.893, 1.263, 14.885], [5.816, 10.239, 8.307], [1.142, 0.468, 6.119], [6.59, 7.62, 11.665], [9.658, 3.0, 8.559], [4.19, 7.972, 10.538], [2.437, 2.69, 6.125], [1.554, 1.332, 12.966], [10.167, 6.987, 8.305], [7.296, 6.209, 11.255], [4.218, 4.099, 10.541], [2.546, 8.04, 18.477], [7.506, 3.908, 5.211], [1.611, 8.603, 10.626], [6.26, 0.377, 9.724], [3.308, 9.922, 7.429], [7.445, 5.169, 12.436], [5.055, 7.336, 6.266], [0.477, 9.568, 9.965], [9.052, 7.433, 9.376], [6.456, 5.686, 9.936], [8.474, 1.047, 12.313], [9.549, 8.843, 9.902], [3.292, 4.935, 11.617], [1.452, 8.335, 6.525], [1.031, 9.946, 8.525], [2.715, 7.474, 10.168], [3.079, 1.761, 10.631], [5.306, 8.948, 6.043], [2.392, 6.103, 10.964], [4.161, 5.439, 12.818], [5.923, 6.235, 5.401], [10.247, 4.506, 8.711], [1.723, 9.815, 7.103], [6.281, 4.722, 5.972], [6.855, 5.044, 7.462], [4.933, 3.802, 6.044], [8.547, 2.899, 7.38], [9.44, 5.187, 6.307], [0.447, 2.175, 7.974], [0.943, 2.064, 6.404], [4.836, 10.209, 7.001], [2.172, 2.195, 11.885], [9.01, 1.079, 10.79], [2.152, 5.584, 17.437], [0.679, 9.094, 18.049], [0.477, 6.062, 23.4], [0.472, 8.504, 23.462], [9.226, 2.116, 23.039], [2.223, 6.111, 21.441], [3.972, 6.061, 23.398], [2.224, 0.863, 21.457], [2.223, 7.357, 23.03], [5.743, 5.959, 19.256], [0.233, 2.294, 16.397], [9.223, 8.836, 21.648], [5.189, 6.865, 14.86], [5.726, 2.116, 23.039], [3.894, 10.103, 19.854], [5.499, 8.939, 14.872], [5.83, -0.296, 17.436], [2.101, 6.33, 19.408], [5.72, 6.115, 21.441], [0.068, 10.087, 16.15], [0.476, 4.698, 21.923], [2.224, 3.581, 21.642], [7.475, 8.504, 23.463], [0.474, 3.26, 23.458], [7.068, 8.258, 16.028], [9.224, 7.359, 23.032], [7.715, 10.029, 19.804], [9.105, 8.641, 17.552], [8.773, 0.869, 17.538], [7.541, 6.295, 17.88], [4.329, 2.246, 19.604], [9.17, 5.402, 18.966], [3.974, 9.95, 21.939], [0.391, 9.949, 19.732], [9.227, 6.111, 21.444], [0.791, 3.501, 17.886], [7.475, 9.952, 21.942], [5.726, 3.586, 21.644], [7.475, 0.818, 23.416], [2.224, 2.113, 23.04], [0.474, 9.95, 21.94], [9.228, 3.582, 21.64], [7.477, 4.698, 21.921], [0.477, 0.816, 23.416], [3.972, 8.502, 23.46], [8.912, 1.534, 19.462], [3.975, 0.816, 23.415], [3.922, 9.193, 15.892], [3.894, 5.34, 19.754], [10.152, 5.103, 17.13], [0.804, 2.088, 19.266], [5.725, 8.84, 21.652], [7.478, 3.26, 23.454], [5.725, 0.867, 21.457], [5.723, 7.358, 23.03], [5.573, 7.887, 18.73], [9.221, 8.202, 15.567], [0.47, 7.404, 15.962], [3.974, 4.697, 21.923], [2.223, 8.836, 21.649], [7.366, 4.956, 19.879], [9.225, 0.862, 21.458], [0.271, 7.052, 18.618], [7.472, 6.063, 23.394], [2.381, 0.06, 17.803], [2.672, 1.254, 19.443], [0.662, 4.848, 19.736], [9.241, 3.432, 18.682], [3.973, 3.259, 23.456], [6.655, 6.138, 16.076], [4.023, 9.358, 17.966], [7.224, 9.071, 18.197], [5.702, 1.882, 20.188], [4.254, 5.73, 14.328], [6.192, 2.404, 16.954], [0.599, 6.344, 17.08], [4.973, 5.244, 17.343], [0.027, 4.18, 14.228], [5.739, 2.679, 13.164], [7.65, 5.381, 13.928], [8.363, 6.49, 14.748], [9.077, 9.333, 13.86], [7.124, 2.14, 19.689], [6.893, 4.537, 14.966], [1.798, 9.1, 13.844], [2.871, 3.252, 17.415]]}, "run_times": ["melt and quench of 2 cells with the learned potential PET-MAD, 64 runs (158 atoms): 2,095 to 4,221 s each on 4 vCPUs (AMD EPYC, Intel Xeon).", "r²SCAN relaxation, 125 runs (158 atoms): 93 to 1,151 s each on 16 vCPUs (AMD EPYC, Intel Xeon).", "HSE06 single point, 4 runs (158 atoms): 336 to 896 s each on 16 vCPUs (AMD EPYC, Intel Xeon)."]}